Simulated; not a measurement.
{"formula": "Y3SeO7", "space_group": "C222_1", "property": "plasma frequency and Fermi velocity", "method": {"name": "r²SCAN", "program": "The DFT code and BoltzTraP2 26.3.1", "known_error": "In our tests on 28 metals, its plasma frequencies missed the measured ones by 13% in the median and were mostly too high, most of all in the magnets Fe and FeSn, at 1.7 and 2.6 times the measured."}, "notes": ["BoltzTraP2 interpolated the bands from 833 irreducible k-points. The sums over the Fermi surface are at 300 K, without spin–orbit coupling. The plasma frequency is Drude's, unscreened. All electrons are taken to have one mean free path λ, which isn't calculated. Correlations that make electrons heavier are left out."], "values": {"plasma_frequency_eV": 1.43, "rms_fermi_velocity_1e5_m_per_s": 2.64, "resistivity_times_mean_free_path_1e-16_ohm_m2": 67.0, "lowest_plasma_frequency_eV": 0.67, "highest_plasma_frequency_eV": 2.24, "resistivity_times_mean_free_path_along_best_axis_1e-16_ohm_m2": 28.4, "resistivity_times_mean_free_path_along_worst_axis_1e-16_ohm_m2": 229}, "structure": {"cell": {"a": 7.458, "b": 10.37, "c": 7.379}, "sites": [["Y", "4a", 0.0365, 0, 0], ["Y", "8c", 0.235, 0.2668, 0.7547], ["Se", "4a", 0.5087, 0, 0], ["O", "4b", 0, 0.1301, 0.25], ["O", "4b", 0, 0.5545, 0.25], ["O", "4b", 0, 0.8608, 0.25], ["O", "8c", 0.1772, 0.3777, 0.0316], ["O", "8c", 0.2027, 0.3735, 0.4788]], "relaxed_in": "r²SCAN", "starting_structure": "a calculated one from the Alexandria database"}, "ground_state": {"method": "r²SCAN", "program": "dft", "energy_above_hull_meV_per_atom": 118, "magnetic_order": "none"}, "notes_on_the_results": {"notes": ["The plasma frequency is 2.24 eV along c, 0.80 along b and 0.67 along a, with a root mean square of 1.43. On their own k-mesh, these sums have 0.15 states per eV and atom at the Fermi level.", "The resistivity times λ is 28.4 × 10⁻¹⁶ Ω m² along c, 193 along b and 229 along a, with a harmonic mean of 67.0.", "The remaining notes are on the crystal's structure and ground state.", "The ground state's Fermi level lies about 0.7 eV above a gap of about 0.9 eV, with 2 electrons between them for every 22 atoms, and about 1.1 eV below a gap of about 1.9 eV, with 2 holes between them for every 22 atoms."]}, "run_times": {"this_property": ["r²SCAN single point with band energies, 7 runs (22 atoms, 180 k-points): from 20 s (bands at 60 k-points) to 78 s (bands at 833 k-points) on 16 vCPUs (AMD EPYC), summing to 5.2 min.", "BoltzTraP2, band interpolation and Boltzmann transport, 4 runs (22 atoms, 2 bands): from 3 s (60 irreducible k-points) to 4 s (833 irreducible k-points) on 4 vCPUs (AMD EPYC), summing to 13 s.", "Together these used 85 vCPU-minutes."]}}